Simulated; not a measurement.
{"film": "amorphous In–Ga–Zn oxide (In:Ga:Zn = 4:2:3)", "defect": "one added H", "series": "Added H atoms in amorphous In–Ga–Zn oxide (In:Ga:Zn = 4:2:3), from site to site", "method": "Plane-wave PAW DFT in our DFT code, at the one k-point (¼, ¼, ¼) and at the film's own fixed lattice. r²SCAN found the structures, with the middle of a smooth cutoff at 330 eV in the searches and then at 540 eV. HSE06, DD-PBE0 and HISS are single points at those structures, at 510 eV. DD-PBE0 has 1/ε∞ = 0.267 of exact exchange, by the film's calculated ε∞, and HISS is a double range-separated hybrid. An even number of electrons was relaxed without spin, and then tested for a lower magnetic state in r²SCAN, but in the hybrids only at saddles with a narrow gap. \"HSE06, relaxed\" is no single point, but has each structure converged again in HSE06. At each charge DFT relaxed starting structures about the site, and for a full shell that stayed there a learned potential proposed more. The lowest form at the site was taken, which needn't be the lowest in the cell. Where hops were searched, it then settled, step by step, into any lower minimum that it reaches with its electrons kept, either over less than 0.2 eV or, if that minimum is no hop away, by a way no higher than its lowest hop. Values are for the settled form unless they say otherwise. H was searched throughout one sphere, of radius 3.5 Å about an O, so its forms lie at different places. At +1 it's a hydroxyl. At −1 it was searched as H⁻ on metal, and separately as a hydroxyl beside two electrons that metals trap within 4.2 Å of the H, and a level takes the lower of those in each method unless it says otherwise. That second search mostly began by drawing two metals together as the O between them made way. It had no learned potential, hops or settling, so how fast its form arises is unknown, and charge 0 wasn't started from it. A hop moves an O or H by over 1.5 Å to another site, or changes what an H is bonded to. It keeps any trapped electrons at every minimum and saddle on its way, and in r²SCAN has a barrier back of at least 0.15 eV. Its barrier is r²SCAN's highest saddle over the start, with no zero-point energy or correction for images. Where it has several, those within 0.1 eV of that one were tested too, and some lower ones, as where its prefactor is large. Its rate adds the waiting time over any of them that lengthens the wait by a quarter or more in some method. An untested one may still be the slowest. A rate is along that one way, and counts no time in any minimum but the start. A hop's end may fall further. A single hop may be undone, so these aren't the activation energies of diffusion. Climbing-image nudged elastic bands (NEBs) ran towards the likeliest neighbouring minima. A saddle was sought at each hump, and any that converged was relaxed down both sides, until saddles, or NEBs with no hump, joined the two ends, or a few rounds had run. The lowest hops found are given, with each sort of end in turn. Rates are from harmonic transition-state theory with quantum modes and no thermal expansion, times Skodje and Truhlar's tunnelling factor for a parabolic barrier. A prefactor is one saddle's rate divided by exp(−barrier/kT), so it includes the zero-point energy, which the barrier leaves out. Every method's rate has r²SCAN's prefactor, in which any other mode within 15 cm⁻¹ of zero counts as 15. The modes are the whole cell's, at the lower cutoff. Structures and charges are r²SCAN's. In, Ga and Zn count as bonded to O within 2.65, 2.35 and 2.5 Å, and to H within 2.45, 2.2 and 2.25. A bond to O is broken or made if it passes that by 0.15 Å on both sides. Coordinates are in Å from the O, the vacant site, the H or the middle of two H.", "film's_making": "The film is modelled by 6 cubic, periodic and stoichiometric cells of 168 atoms, with no surface and no hydrogen of their own. A learned potential cooled each from a melt, at 10 K/ps from 1,900 to 700 K, at no pressure. 2 more of this film's cells were dropped for beginning to crystallise. r²SCAN relaxed the cells to zero pressure, though a cube keeps a shear stress of about 1 GPa, and aged them: it put a vacancy (neutral, and +2) or a proton at each O, or a hydride beside each metal atom, relaxed, undid that and relaxed again, and kept any form that was over 0.04 eV lower with no O–O or metal–metal bond. A wider search can still find lower ones. A sputtered or ALD film isn't made so, and its structure may differ.", "known_errors": "At 34 sites r²SCAN's search was repeated with twice the effort and another seed. Of their 50 lowest barriers, 37 stayed within 0.05 eV. The rest moved by a median of 24%, and three several-fold, mostly as the defect began in another form. At the full cutoff and with opposite finite differences, 12 hops' r²SCAN prefactors moved by 0.08 of a decade (root mean square; 20%), but the harmonic approximation itself wasn't tested. Converged again in cells eight times as large, in r²SCAN at the lower cutoff, 61 barriers moved by 0.10 eV (root mean square; 12% of their mean), and most where the defect rearranges the film widely. Nine more had saddles whose filled level lay over r²SCAN's conduction edge or within 0.3 eV of it, and at least four of those ionised. Even with their electrons kept at the defect, the nine fell by 25% on average (17% in HSE06 at those structures), and two by over 75%. At the same structures, 31 r²SCAN barriers differed in VASP by 0.05 eV (root mean square; 6%). Against the RPA at the same structures, 36 barriers of defects with H were on average 12% lower in r²SCAN, and 7 to 8% in HSE06 and DD-PBE0, while HISS's scattered by 12%. For 24 of bare vacancies, the root mean square difference was 5% in HSE06 and DD-PBE0, 10% in r²SCAN and 14% in HISS. ", "lab_check": "We found no measurement of single hops in a film, or of H⁻'s, so only H⁺'s long-range diffusion was tested. For H⁺ in crystalline In₂O₃, HSE06's diffusivity at 450 °C was 6 times the measured one, within our bar of 30 times, but its activation energy was 44% (0.21 eV) too high, which misses our bar of 25%. In amorphous InGaZnO₄, HSE06's diffusivity (a geometric mean of eight cells) was off from four measured ones by a factor of 12 (from the logarithms' root mean square), within the bar of 30, being about 12 times too low at 100 °C and 19 times too high at 400. Its activation energy was 54% (0.44 eV) over the slope through those four, which misses the bar of 25%, and the other methods' were 46 to 68% over. The search was widened after the first comparison, in which HSE06 had a factor of 14 and 61%. The four are from one study, by way of a later paper's figure, of films rich in H whose ratio we took to be 1:1:1, and don't lie on one line: deuterium's slope up to 200 °C is 0.89 eV, and H's from 300 °C is 1.29. In crystalline ZnO, where we set no bar as measured slopes disagree, HSE06's diffusivity at 300 °C was about 85 times two measured ones, which traps may lower. Models of films' anneals and transistors' drift that were built on like calculations have missed their tests against measurements.", "cell": {"atoms": "In32 Ga16 Zn24 O96", "side_Å": 12.93, "film's_density_g/cm³": 6.04}, "site": "cell 2, site 113, an O that was chosen at random, apart from its cell's others", "charges": [{"charge": "+1", "start": {"hydrogen_is": "a hydroxyl", "hydrogen": [{"nearest_O_Å": 0.995, "next_O_Å": 1.82, "between_those_O_Å": 2.82, "nearest_O's_metals": "In at 2.23 Å (5 O), In at 2.26 Å (6 O), In at 2.31 Å (5 O)", "Bader_charge_e": 0.61}]}, "search": "16 relaxations at neighbouring places, 39 NEBs and 49 saddles, after pooling with another search in this cell", "hops": [{"hop": "the proton moves to another O", "saddles_on_the_way": 2, "at_the_highest": "a rearrangement on the way", "H_moves_Å": [0.76], "film's_change": {"furthest_move": "Ga by 1.42 Å", "move_over_0.5_Å": "1 Ga, 1 Zn and 1 O", "bonds_broken": "1 Ga–O and 1 Zn–O", "bonds_made": "1 Ga–O and 1 Zn–O"}, "saddle": {"its_unstable_mode_moves_most": "Ga", "hydrogen": [{"nearest_O_Å": 0.984, "next_O_Å": 2.0, "between_those_O_Å": 2.98, "nearest_O's_metals": "In at 2.20 Å (5 O), In at 2.23 Å (5 O)", "Bader_charge_e": 0.6}], "moving_O's_metals": "Ga at 1.79 Å (4 O), Ga at 1.87 Å (4 O), In at 2.27 Å (6 O)", "atoms_within_3.5_Å_of_the_moving_O_xyz": "O 0.00 0.00 0.00; Ga 1.62 0.64 0.44; Ga -0.56 -1.61 0.77; In -1.06 1.63 -1.17; O -1.23 -2.27 -0.85; O -0.32 0.32 -2.72; Ga -0.52 -1.43 -2.34; O -1.44 -0.90 2.30; O -1.41 2.38 0.77; O 2.04 2.29 -0.11; O 0.77 -2.59 1.57; O 0.75 1.78 2.45; In -1.41 1.24 2.51; O 2.75 -0.22 1.49; O -2.90 0.63 -1.09; O 2.86 -0.18 -1.36; H 0.68 2.66 2.01", "imaginary_wavenumber_cm⁻¹": 133}, "end": {"hydrogen_is": "a hydroxyl", "hydrogen": [{"nearest_O_Å": 0.982, "next_O_Å": 1.87, "between_those_O_Å": 2.85, "nearest_O's_metals": "In at 2.12 Å (5 O), In at 2.14 Å (5 O)", "Bader_charge_e": 0.6}]}, "end_over_the_start_eV": {"r²SCAN": 0.34, "HSE06": 0.29, "DD-PBE0": 0.29, "HISS": 0.29, "HSE06, relaxed": 0.29}, "barrier_eV": {"r²SCAN": 0.72, "HSE06": 0.75, "DD-PBE0": 0.76, "HISS": 0.81, "HSE06, relaxed": 0.75}, "barrier's_range_across_methods": {"eV": 0.09, "percent_of_their_mean": 12}, "zero-point_change_eV": -0.02, "rates": {"100 °C": {"prefactor_THz": 11.0, "log10_of_the_rate_per_second": {"r²SCAN": 3.4, "HSE06": 2.9, "DD-PBE0": 2.8, "HISS": 2.1, "HSE06, relaxed": 2.9}, "range_in_decades": 1.3, "H's_rate_over_D's": 0.9}, "250 °C": {"prefactor_THz": 11.0, "log10_of_the_rate_per_second": {"r²SCAN": 6.2, "HSE06": 5.9, "DD-PBE0": 5.8, "HISS": 5.3, "HSE06, relaxed": 5.9}, "range_in_decades": 0.9, "H's_rate_over_D's": 0.9}, "400 °C": {"prefactor_THz": 12.0, "log10_of_the_rate_per_second": {"r²SCAN": 7.7, "HSE06": 7.5, "DD-PBE0": 7.4, "HISS": 7.0, "HSE06, relaxed": 7.5}, "range_in_decades": 0.7, "H's_rate_over_D's": 1.0}}}, {"hop": "the proton moves to another O", "saddles_on_the_way": 1, "H_moves_Å": [1.32], "film's_change": {"furthest_move": "In by 0.32 Å"}, "saddle": {"its_unstable_mode_moves_most": "H", "hydrogen": [{"nearest_O_Å": 1.202, "next_O_Å": 1.28, "between_those_O_Å": 2.39, "nearest_O's_metals": "In at 2.14 Å (5 O), In at 2.19 Å (5 O), In at 2.25 Å (6 O)", "Bader_charge_e": 0.6}], "atoms_within_3.5_Å_of_the_moving_H_xyz": "H 0.00 0.00 0.00; O -0.94 -0.67 -0.34; O 0.53 1.16 0.13; In -1.73 1.31 -0.11; O 0.83 -1.68 1.46; In 1.31 1.04 -1.87; O 2.08 -1.04 -1.28; Ga 1.46 -2.31 -0.14; In -1.28 -2.03 1.35; O -0.89 2.11 -1.94; In -0.87 -1.66 -2.36; In 2.32 1.97 1.06; O 0.07 -3.14 -1.05; O 0.62 -0.45 -3.28; O -2.43 1.78 1.72", "imaginary_wavenumber_cm⁻¹": 1137}, "end": {"hydrogen_is": "a hydroxyl", "hydrogen": [{"nearest_O_Å": 0.987, "next_O_Å": 2.03, "between_those_O_Å": 2.68, "nearest_O's_metals": "In at 2.17 Å (5 O), In at 2.25 Å (5 O), In at 2.28 Å (6 O)", "Bader_charge_e": 0.6}]}, "end_over_the_start_eV": {"r²SCAN": 0.65, "HSE06": 0.65, "DD-PBE0": 0.65, "HISS": 0.65, "HSE06, relaxed": 0.64}, "barrier_eV": {"r²SCAN": 0.9, "HSE06": 0.92, "DD-PBE0": 0.94, "HISS": 1.01, "HSE06, relaxed": 0.92}, "barrier's_range_across_methods": {"eV": 0.11, "percent_of_their_mean": 12}, "zero-point_change_eV": -0.13, "rates": {"100 °C": {"prefactor_THz": 1100.0, "log10_of_the_rate_per_second": {"r²SCAN": 2.9, "HSE06": 2.6, "DD-PBE0": 2.4, "HISS": 1.4, "HSE06, relaxed": 2.6}, "range_in_decades": 1.5, "H's_rate_over_D's": 4.8}, "250 °C": {"prefactor_THz": 300.0, "log10_of_the_rate_per_second": {"r²SCAN": 5.8, "HSE06": 5.6, "DD-PBE0": 5.4, "HISS": 4.8, "HSE06, relaxed": 5.6}, "range_in_decades": 1.1, "H's_rate_over_D's": 3.0}, "400 °C": {"prefactor_THz": 160.0, "log10_of_the_rate_per_second": {"r²SCAN": 7.5, "HSE06": 7.3, "DD-PBE0": 7.2, "HISS": 6.6, "HSE06, relaxed": 7.3}, "range_in_decades": 0.8, "H's_rate_over_D's": 2.4}}}, {"hop": "the proton moves to another O", "saddles_on_the_way": 1, "H_moves_Å": [1.69], "film's_change": {"furthest_move": "O by 0.38 Å"}, "saddle": {"its_unstable_mode_moves_most": "H", "hydrogen": [{"nearest_O_Å": 1.217, "next_O_Å": 1.3, "between_those_O_Å": 2.43, "nearest_O's_metals": "In at 2.17 Å (5 O), In at 2.21 Å (5 O), In at 2.22 Å (6 O)", "Bader_charge_e": 0.6}], "atoms_within_3.5_Å_of_the_moving_H_xyz": "H 0.00 0.00 0.00; O 0.74 0.03 0.97; O -0.30 0.41 -1.20; In 1.60 1.25 -0.65; O -0.06 -2.61 -0.22; In 1.47 -2.01 1.09; In -2.46 0.13 -1.68; Zn -2.03 2.18 0.65; In 0.36 1.20 2.82; O -0.36 2.75 1.47; O -3.23 0.83 0.06; O -1.65 0.45 2.93; O 2.96 -1.67 -0.38; In 0.41 0.04 -3.40; O -2.08 -1.84 -2.09; O 2.33 0.63 -2.53", "imaginary_wavenumber_cm⁻¹": 1293}, "end": {"hydrogen_is": "a hydroxyl", "hydrogen": [{"nearest_O_Å": 0.976, "next_O_Å": 2.27, "between_those_O_Å": 2.87, "nearest_O's_metals": "In at 2.24 Å (6 O), In at 2.25 Å (5 O), In at 2.28 Å (5 O)", "Bader_charge_e": 0.59}]}, "end_over_the_start_eV": {"r²SCAN": 0.52, "HSE06": 0.5, "DD-PBE0": 0.49, "HISS": 0.44, "HSE06, relaxed": 0.5}, "barrier_eV": {"r²SCAN": 0.96, "HSE06": 0.98, "DD-PBE0": 0.99, "HISS": 1.04, "HSE06, relaxed": 0.98}, "barrier's_range_across_methods": {"eV": 0.08, "percent_of_their_mean": 8}, "zero-point_change_eV": -0.13, "rates": {"100 °C": {"prefactor_THz": 1800.0, "log10_of_the_rate_per_second": {"r²SCAN": 2.3, "HSE06": 2.0, "DD-PBE0": 1.8, "HISS": 1.2, "HSE06, relaxed": 1.9}, "range_in_decades": 1.1, "H's_rate_over_D's": 7.3}, "250 °C": {"prefactor_THz": 330.0, "log10_of_the_rate_per_second": {"r²SCAN": 5.3, "HSE06": 5.1, "DD-PBE0": 4.9, "HISS": 4.5, "HSE06, relaxed": 5.0}, "range_in_decades": 0.8, "H's_rate_over_D's": 3.5}, "400 °C": {"prefactor_THz": 160.0, "log10_of_the_rate_per_second": {"r²SCAN": 7.0, "HSE06": 6.8, "DD-PBE0": 6.8, "HISS": 6.4, "HSE06, relaxed": 6.8}, "range_in_decades": 0.6, "H's_rate_over_D's": 2.6}}}]}, {"charge": "−1", "start": {"hydrogen_is": "H on metal", "hydrogen": [{"nearest_O_Å": 2.445, "its_metals": "In at 1.86 Å (5 O), In at 2.12 Å (5 O)", "Bader_charge_e": -0.46}]}, "search": "22 relaxations at neighbouring places, 15 NEBs and 18 saddles", "ionising": "It can give electrons to the conduction band, as it becomes a hydroxyl. In r²SCAN the lowest such way found has its top 0.78 eV over the start. That is only an upper bound, and has no rate, since the band lies well over its true edge at this k-point.", "hops": [{"hop": "H moves among the metals", "saddles_on_the_way": 1, "H_moves_Å": [3.15], "film's_change": {"furthest_move": "O by 1.35 Å", "move_over_0.5_Å": "2 O", "bonds_broken": "1 In–O and 2 Ga–O", "bonds_made": "2 In–O"}, "saddle": {"its_unstable_mode_moves_most": "H", "hydrogen": [{"nearest_O_Å": 2.184, "its_metals": "In at 1.72 Å (4 O)", "Bader_charge_e": -0.33}], "atoms_within_3.5_Å_of_the_moving_H_xyz": "H 0.00 0.00 0.00; In 1.58 -0.65 -0.15; O -1.80 0.12 -1.23; Ga -2.18 0.58 0.45; O -1.38 0.32 2.06; O 1.37 -0.85 2.08; O 1.71 0.52 -2.06; In -0.54 -1.62 2.36; Zn -1.18 -1.21 -2.42; O 1.33 -2.79 -0.58; In 1.18 2.45 -1.64; O 0.34 3.20 0.07", "imaginary_wavenumber_cm⁻¹": 231}, "end": {"hydrogen_is": "H on metal", "hydrogen": [{"nearest_O_Å": 2.404, "its_metals": "In at 1.87 Å (4 O), In at 2.11 Å (5 O)", "Bader_charge_e": -0.43}]}, "end_over_the_start_eV": {"r²SCAN": 0.36, "HSE06": 0.26, "DD-PBE0": 0.25, "HISS": 0.2, "HSE06, relaxed": 0.26}, "barrier_eV": {"r²SCAN": 0.65, "HSE06": 0.54, "DD-PBE0": 0.53, "HISS": 0.46, "HSE06, relaxed": 0.53}, "barrier's_range_across_methods": {"eV": 0.19, "percent_of_their_mean": 36}, "zero-point_change_eV": 0.01, "rates": {"100 °C": {"prefactor_THz": 6.7, "log10_of_the_rate_per_second": {"r²SCAN": 4.1, "HSE06": 5.6, "DD-PBE0": 5.7, "HISS": 6.7, "HSE06, relaxed": 5.6}, "range_in_decades": 2.6, "H's_rate_over_D's": 1.2}, "250 °C": {"prefactor_THz": 8.3, "log10_of_the_rate_per_second": {"r²SCAN": 6.7, "HSE06": 7.7, "DD-PBE0": 7.8, "HISS": 8.5, "HSE06, relaxed": 7.8}, "range_in_decades": 1.9, "H's_rate_over_D's": 1.2}, "400 °C": {"prefactor_THz": 9.3, "log10_of_the_rate_per_second": {"r²SCAN": 8.1, "HSE06": 8.9, "DD-PBE0": 9.0, "HISS": 9.6, "HSE06, relaxed": 9.0}, "range_in_decades": 1.5, "H's_rate_over_D's": 1.2}}}, {"hop": "from H on metal to a hydroxyl", "saddles_on_the_way": 2, "H_moves_Å": [2.43], "film's_change": {"furthest_move": "O by 0.98 Å", "move_over_0.5_Å": "2 O", "bonds_broken": "2 In–O", "bonds_made": "1 In–O"}, "saddle": {"its_unstable_mode_moves_most": "H", "hydrogen": [{"nearest_O_Å": 1.435, "next_O_Å": 2.96, "between_those_O_Å": 3.98, "nearest_O's_metals": "Ga at 1.82 Å (4 O), Zn at 1.95 Å (4 O), In at 2.29 Å (6 O)", "its_metals": "In at 1.84 Å (3 O)", "Bader_charge_e": 0.01}], "atoms_within_3.5_Å_of_the_moving_H_xyz": "H 0.00 0.00 0.00; O -1.39 0.06 -0.36; In 1.59 -0.74 0.58; Zn -1.20 -1.38 -1.66; Ga -2.18 0.48 1.23; In 1.24 2.33 -0.90; O 2.27 0.78 -1.73; O -1.35 0.19 2.80; O 1.31 -0.89 2.71; O 0.38 3.07 0.80; O 1.33 -2.92 0.19; O -0.51 2.38 -2.15; In -2.39 1.69 -1.62; O -0.01 -1.34 -3.19; O -2.60 2.22 0.68", "imaginary_wavenumber_cm⁻¹": 760}, "end": {"hydrogen_is": "a hydroxyl", "hydrogen": [{"nearest_O_Å": 1.001, "next_O_Å": 2.98, "between_those_O_Å": 3.16, "nearest_O's_metals": "Ga at 1.86 Å (4 O), Zn at 2.00 Å (4 O), In at 2.58 Å (6 O)", "Bader_charge_e": 0.48}], "trapped_electrons": {"of_the_highest_filled_level": "In with 3 O has 22% (and gains 0.86 e)"}}, "end_over_the_start_eV": {"r²SCAN": 0.41, "HSE06": 0.29, "DD-PBE0": 0.31, "HISS": 0.38}, "barrier_eV": {"r²SCAN": 0.83, "HSE06": 0.75, "DD-PBE0": 0.76, "HISS": 0.81, "HSE06, relaxed": 0.76}, "barrier's_range_across_methods": {"eV": 0.08, "percent_of_their_mean": 10}, "zero-point_change_eV": -0.04, "rates": {"100 °C": {"prefactor_THz": 140.0, "log10_of_the_rate_per_second": {"r²SCAN": 2.9, "HSE06": 4.0, "DD-PBE0": 3.8, "HISS": 3.2, "HSE06, relaxed": 3.9}, "range_in_decades": 1.1, "H's_rate_over_D's": 2.1}, "250 °C": {"prefactor_THz": 93.0, "log10_of_the_rate_per_second": {"r²SCAN": 5.9, "HSE06": 6.7, "DD-PBE0": 6.6, "HISS": 6.2, "HSE06, relaxed": 6.7}, "range_in_decades": 0.8, "H's_rate_over_D's": 1.7}, "400 °C": {"prefactor_THz": 78.0, "log10_of_the_rate_per_second": {"r²SCAN": 7.7, "HSE06": 8.2, "DD-PBE0": 8.2, "HISS": 7.8, "HSE06, relaxed": 8.2}, "range_in_decades": 0.6, "H's_rate_over_D's": 1.5}}, "notes": ["At the end, in r²SCAN, the highest filled level lies over the conduction edge or within 0.3 eV of it, so in a larger cell the band may take its electrons.", "At the end, relaxing in HSE06 led to another structure, with a move of 0.6 Å, so that has no value."]}], "notes": ["The search also has a saddle that r²SCAN converged from a structure to which HSE06 had carried a higher one."]}], "note_on_the_runs": "A run of rough relaxations has up to four, with the time of all and the steps of the longest.", "run_times": ["rough r²SCAN relaxations of a search, in our DFT code, 10 runs (169 atoms): 66 to 410 s each on 8 vCPUs (AMD EPYC).", "rough r²SCAN bands, with their saddles and descents, in our DFT code, 54 runs (169 atoms): 80 to 2,146 s each on 8 vCPUs (AMD EPYC, Intel Xeon).", "a rough r²SCAN saddle and its descents, in our DFT code, 2 runs (169 atoms): 407 to 534 s each on 4 vCPUs (AMD EPYC, AMD EPYC 9755).", "r²SCAN saddle search and single point, in our DFT code, 7 runs (169 atoms): 194 to 501 s each on 8 vCPUs (AMD EPYC, AMD EPYC 9755).", "single points in HSE06, DD-PBE0, HISS, with the search for lower states, in our DFT code, 3 runs (169 atoms): 39 to 41 s each on one H100.", "HSE06 saddle search and single point, in our DFT code, 2 runs (169 atoms): 30 s each on one H100.", "r²SCAN relaxation and single point, in our DFT code, 5 runs (169 atoms): 245 to 363 s each on 8 vCPUs (AMD EPYC, AMD EPYC 9755).", "HSE06 relaxation and single point, in our DFT code (169 atoms): 23 s on one H100.", "the whole cell's rough r²SCAN force constants, by finite differences, in our DFT code, 5 runs (169 atoms): 167 to 183 s each on one H200.", "the whole cell's rough r²SCAN force constants, by finite differences, in our DFT code, 3 runs (169 atoms): 185 to 188 s each on one H100.", "single points in HSE06, DD-PBE0, HISS, with the search for lower states, in our DFT code, 7 runs (169 atoms): 39 to 54 s each on one H200.", "HSE06 saddle search and single point, in our DFT code, 4 runs (169 atoms): 29 to 87 s each on one H200.", "HSE06 relaxation and single point, in our DFT code, 4 runs (169 atoms): 23 to 30 s each on one H200.", "single points in r²SCAN, HSE06, DD-PBE0, HISS, with the search for lower states, in our DFT code, 2 runs (169 atoms): 41 s each on one H100."]}